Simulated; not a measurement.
{"material": "amorphous Si₆₇Zr₁₈Al₁₅ oxide", "nominal_atomic_percent": {"Al": 5.13, "O": 65.81, "Si": 22.91, "Zr": 6.15}, "how_its_cells_were_made": "The learned potential PET-MAD-S 1.6 cooled 6 melts of about 101 atoms (starting temperature 3900 to 4200 K) at 85 to 93 K/ps, with its pressure corrected to DFT's, to 45% of their starting temperature, and then to 300 K in a few ps. VASP, in r²SCAN+rVV10 without spin, then relaxed each glass's atoms and volume at 0 K. Springs kept the hot anions from pairing. So fast a quench leaves more disorder than a real glass has, and the composition may really crystallise or unmix.", "cells": 6, "density": {"method": "The volume that VASP's r²SCAN+rVV10 gave after the learned potential's quench.", "known_error": "It was 4% from the measured density (root mean square) in 45 oxide glasses and dense films.", "g_per_cm3": 2.79}, "thermal_conductivity": {"method": "Calculated by the harmonic theory of Allen and Feldman, in r²SCAN+rVV10 without spin, by our plane-wave PAW DFT code. That relaxed each cell's atoms again at its volume, to 0.003 eV/Å, and found its force constants by perturbation theory, at 500 eV and Γ. They were interpolated to 4×4×4 wavevectors, with the long-ranged forces of the Born charges. A mode's diffusivity sums its couplings to the others by the heat flux, and we gave that sum's delta function a Gaussian's standard deviation of 1.4 to 1.5 meV, which is four spacings of the lower half of the modes. The modes have Bose–Einstein statistics, and the structure is frozen at every temperature. Anharmonicity, the long free paths of sound waves, any electrons' heat and a film's interfaces are left out.", "known_error": "It usually reads low, and it failed its check on films. For about 55 bulk oxide glasses at room temperature, it gave a median 0.8 of the measured value, and 0.65 to 1.1 for eight in ten. About a quarter of those were measured as diffusivities, which we multiplied by our own heat capacities. For 19 oxide and nitride films the median was 0.8 too, but that range was 0.5 to 1.6, and it predicted the changes between one laboratory's films no better than assuming none. In–Zn and In–Ga–Zn oxides read 0.45 to 0.75, and no oxide of Hf or Zr could be checked. Other temperatures are nearly unchecked, and the cold values can be much lower still, as Si₃N₄'s was at 100 K.", "numerical_tests": "In tests on three to fourteen oxide cells each, other k-points, a higher cutoff or HSE06 moved the value at 300 K by under 2%. Twice the atoms moved Al₂O₃'s by 2%, and SiO₂'s by −1 ± 8%. VASP's force constants, with our own sum, agreed within 3% in two cells.", "cautions": ["Some of these results are doubtful; see the notes after them."], "at_300_k_w_per_m_k": 0.801, "its_standard_error_over_the_cells": 0.02, "by_cell_at_300_k_w_per_m_k": {"1": 0.794, "2": 0.77, "3": 0.839, "4": 0.744, "5": 0.818, "6": 0.843}, "thermal_diffusivity_at_300_k_mm2_per_s": 0.441, "by_temperature_w_per_m_k": {"100 K": 0.407, "150 K": 0.56, "200 K": 0.666, "250 K": 0.743, "300 K": 0.801, "400 K": 0.881, "500 K": 0.931, "600 K": 0.964}, "notes_on_the_results": {"cautions": ["In cell 4, some interpolated modes away from Γ are imaginary, and are left out."]}}, "minimum_thermal_conductivity": {"method": "Cahill and Pohl's formula, for comparison, with the speeds of sound from Voigt's averages of VASP's r²SCAN+rVV10 elastic constants. For those a learned potential proposed how the ions follow a strain.", "known_error": "For about 75 oxides and nitrides, the value at 300 K was a median 1.0 times the measured one, and 0.7 to 1.6 for eight in ten. Such cells' Young's moduli average about a fifth under the measured ones, so the speeds are probably a tenth low.", "longitudinal_and_transverse_speeds_km_per_s": [5.34, 3.19], "at_300_k_w_per_m_k": 0.98, "at_high_temperature_w_per_m_k": 1.1}, "thermodynamics": {"method": "Our harmonic sums over the same r²SCAN+rVV10 modes of our DFT code, at constant volume.", "known_error": "They weren't checked against measurements. They leave out anharmonicity, expansion, the glass transition and the configurational entropy.", "heat_capacity_j_per_g_k": {"100 K": 0.238, "150 K": 0.372, "200 K": 0.484, "250 K": 0.576, "300 K": 0.652, "400 K": 0.765, "500 K": 0.84, "600 K": 0.89}, "vibrational_entropy_at_300_k_j_per_k_and_mole_of_atoms": 15.1, "zero_point_energy_mev_per_atom": 96.2}, "vibrations": {"method": "Our sums over the same harmonic r²SCAN+rVV10 modes and Allen–Feldman diffusivities of our DFT code, with the cells pooled. A participation ratio is 1 where all atoms share a mode's energy equally.", "known_error": "They weren't checked against measurements. In four cells of various glasses, VASP's wavenumbers agreed within about 5 cm⁻¹ (root mean square). So small a cell describes the lowest band poorly, and overstates a localised mode's participation ratio.", "columns": ["per cent of the modes", "their mean diffusivity in mm²/s", "per cent of the conductivity at 300 K", "their mean participation ratio at Γ", "per cent of the infrared intensity at Γ, by the Born charges of every cell"], "by_wavenumber_per_cm": {"0 to 100": [6.3, 0.85, 19.3, 0.39, 0.2], "100 to 200": [12.8, 0.629, 27.8, 0.44, 1.0], "200 to 300": [13.2, 0.473, 20.2, 0.44, 2.5], "300 to 400": [13.0, 0.364, 13.6, 0.44, 6.5], "400 to 500": [11.7, 0.287, 8.4, 0.42, 10.1], "500 to 600": [7.3, 0.233, 3.6, 0.33, 6.3], "600 to 700": [6.0, 0.225, 2.3, 0.26, 6.2], "700 to 800": [6.3, 0.227, 1.9, 0.26, 7.6], "800 to 900": [5.4, 0.137, 0.8, 0.17, 9.2], "900 to 1000": [5.0, 0.149, 0.6, 0.13, 17.2], "1000 to 1100": [6.9, 0.201, 0.8, 0.18, 21.8], "1100 to 1200": [5.1, 0.247, 0.6, 0.15, 9.2], "1200 to 1300": [1.1, 0.178, 0.1, 0.05, 2.1]}}, "dielectric_response": {"method": "Perturbation theory in r²SCAN+rVV10 by our DFT code, on a shifted 2×2×2 mesh, with the ions' part from the harmonic modes at Γ. One soft mode can dominate that part in a cell, so these are medians over every cell.", "known_error": "These weren't themselves checked against measurements. In 356 oxide cells both constants were a median 2% above those of a method in VASP, whose static constant erred by about 25% against measured oxides. That one was 1.6 to 1.8 times too high for five of nine films with much La or Zr, and only 0.4 to 0.6 of the four highest measured constants, those of Nb₂O₅, SrTa₂O₆, LaLuO₃ and a bismuth borate.", "electronic_dielectric_constant": 2.52, "static_dielectric_constant": 5.99, "mean_born_charges_e": {"Al": 2.73, "O": -1.76, "Si": 3.29, "Zr": 4.32}}, "run_times": ["r²SCAN+rVV10 relaxation, perturbation theory with a field and Allen–Feldman sums in our DFT code, 6 runs (97 to 102 atoms): 431 to 582 s each on 16 vCPUs (AMD EPYC)."]}